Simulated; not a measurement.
{"series": "addition to dangling bonds, as the crystal changes (reaction: SiH₂(g) → SiH₂*; face: (001)-2×1; cover of the other sites: H; other atom's group: H)", "what_changes": "the crystal", "about": "These values are gathered from the members' own records, and the series may have further members that aren't given here. A pair of members is compared in the methods that have both. The methods disagree on it if two put it in opposite orders, each by more than any stated margin, and it's otherwise too close to tell if one is within that margin. Signs are counted likewise. A percentage is null where the mean size is within the margin. Agreement between methods doesn't show that they're right.", "quantities": [{"quantity": "the largest rise on the whole way from the reactants to the products, any desorption included, in eV", "methods_and_checks": [{"for": ["3C-SiC, at a bare Si atom"], "about": "Plane-wave PAW DFT on slabs in the DFT code, with no zero-point terms. A learned potential proposed the structures, r²SCAN+rVV10 converged them, and any other method is a single point on those. This sort of step missed our check against measurements. Against the measured activation energy of acetylene's sticking on Si(001), with zero-point terms added and the lowest of our mechanisms, r²SCAN+rVV10 was 0.50 eV too low (311% of its size). On the same structures the error was 0.48 eV (302%) in HSE06-D3(BJ), 0.41 eV (255%) in rev-vdW-DF2, 0.01 eV (6%) in RPBE. An apparent activation energy of sticking is only a rough measure of the saddle's energy from the gas. RPBE has no dispersion term, so can put a state that dispersion binds, as it does a large adsorbed molecule, far too high. The methods' agreement is therefore also counted without it."}, {"for": ["diamond, at a bare C atom"], "about": "Plane-wave PAW DFT on slabs in the DFT code, with no zero-point terms. A learned potential proposed the structures, r²SCAN+rVV10 converged them, and any other method is a single point on those. This sort of step missed our check against measurements. Against the measured activation energy of acetylene's sticking on Si(001), with zero-point terms added and the lowest of our mechanisms, r²SCAN+rVV10 was 0.50 eV too low (311% of its size). On the same structures the error was 0.48 eV (302%) in HSE06-D3(BJ), 0.41 eV (255%) in rev-vdW-DF2, 0.01 eV (6%) in RPBE. An apparent activation energy of sticking is only a rough measure of the saddle's energy from the gas. RPBE has no dispersion term, so can put a state that dispersion binds, as it does a large adsorbed molecule, far too high. The methods' agreement is therefore also counted without it. A value “on a cluster” is a hybrid's on the slab, corrected to the named method on a cluster that is cut from it, and so isn't independent of that hybrid's."}], "members": [{"member": "3C-SiC, at a bare Si atom", "note": "No saddle was found. Its own record lists a doubt.", "r²SCAN+rVV10": 0.0}, {"member": "diamond, at a bare C atom", "note": "No saddle was found. Its own record lists a doubt.", "r²SCAN+rVV10": 0.0}]}, {"quantity": "the reaction energy, in eV", "methods_and_checks": [{"for": ["3C-SiC, at a bare Si atom"], "about": "Plane-wave PAW DFT on slabs in the DFT code, with no zero-point terms. A learned potential proposed the structures, r²SCAN+rVV10 converged them, and any other method is a single point on those. This sort of step missed our check against measurements. Against the measured activation energy of acetylene's sticking on Si(001), with zero-point terms added and the lowest of our mechanisms, r²SCAN+rVV10 was 0.50 eV too low (311% of its size). On the same structures the error was 0.48 eV (302%) in HSE06-D3(BJ), 0.41 eV (255%) in rev-vdW-DF2, 0.01 eV (6%) in RPBE. An apparent activation energy of sticking is only a rough measure of the saddle's energy from the gas. RPBE has no dispersion term, so can put a state that dispersion binds, as it does a large adsorbed molecule, far too high. The methods' agreement is therefore also counted without it."}, {"for": ["diamond, at a bare C atom"], "about": "Plane-wave PAW DFT on slabs in the DFT code, with no zero-point terms. A learned potential proposed the structures, r²SCAN+rVV10 converged them, and any other method is a single point on those. This sort of step missed our check against measurements. Against the measured activation energy of acetylene's sticking on Si(001), with zero-point terms added and the lowest of our mechanisms, r²SCAN+rVV10 was 0.50 eV too low (311% of its size). On the same structures the error was 0.48 eV (302%) in HSE06-D3(BJ), 0.41 eV (255%) in rev-vdW-DF2, 0.01 eV (6%) in RPBE. An apparent activation energy of sticking is only a rough measure of the saddle's energy from the gas. RPBE has no dispersion term, so can put a state that dispersion binds, as it does a large adsorbed molecule, far too high. The methods' agreement is therefore also counted without it. A value “on a cluster” is a hybrid's on the slab, corrected to the named method on a cluster that is cut from it, and so isn't independent of that hybrid's."}], "members": [{"member": "3C-SiC, at a bare Si atom", "note": "Its own record lists a doubt.", "r²SCAN+rVV10": -2.71, "HSE06-D3(BJ)": -2.89, "rev-vdW-DF2": -2.45, "RPBE": -2.05, "ωB97M-V": -2.43}, {"member": "diamond, at a bare C atom", "note": "Its own record lists a doubt.", "r²SCAN+rVV10": -3.06, "CCSD(T) on a cluster": -2.95, "HSE06-D3(BJ)": -3.14, "rev-vdW-DF2": -2.89, "RPBE": -2.26, "ωB97M-V": -2.88}], "agreement": {"margin": 0.03, "all methods but RPBE and CCSD(T) on a cluster": {"on_each_member's_sign": {"agree": 2, "disagree": 0}, "on_each_pair's_order": {"agree": 1, "disagree": 0}}, "all methods": {"on_each_member's_sign": {"agree": 2, "disagree": 0}, "on_each_pair's_order": {"agree": 1, "disagree": 0}}, "HSE06-D3(BJ) against r²SCAN+rVV10": {"on_each_member's_sign": {"agree": 2, "disagree": 0}, "on_each_pair's_order": {"agree": 1, "disagree": 0}, "mean_difference": -0.13, "mean_absolute_difference_as_percent_of_the_mean_size": 4.5, "mean_absolute_difference_in_changes_between_members_as_percent_of_their_mean_size": 28.6}, "rev-vdW-DF2 against r²SCAN+rVV10": {"on_each_member's_sign": {"agree": 2, "disagree": 0}, "on_each_pair's_order": {"agree": 1, "disagree": 0}, "mean_difference": 0.215, "mean_absolute_difference_as_percent_of_the_mean_size": 7.5, "mean_absolute_difference_in_changes_between_members_as_percent_of_their_mean_size": 25.7}, "ωB97M-V against r²SCAN+rVV10": {"on_each_member's_sign": {"agree": 2, "disagree": 0}, "on_each_pair's_order": {"agree": 1, "disagree": 0}, "mean_difference": 0.23, "mean_absolute_difference_as_percent_of_the_mean_size": 8.0, "mean_absolute_difference_in_changes_between_members_as_percent_of_their_mean_size": 28.6}, "RPBE against r²SCAN+rVV10": {"on_each_member's_sign": {"agree": 2, "disagree": 0}, "on_each_pair's_order": {"agree": 1, "disagree": 0}, "mean_difference": 0.73, "mean_absolute_difference_as_percent_of_the_mean_size": 25.3, "mean_absolute_difference_in_changes_between_members_as_percent_of_their_mean_size": 40.0}}}]}